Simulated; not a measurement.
{"formula": "C8H6ClI", "space_group": "P1", "property": "spin–orbit splittings at the band edges", "method": {"name": "r²SCAN with spin–orbit coupling", "program": "dft", "known_error": "In our tests on 11 semiconductors with no atom heavier than tellurium, r²SCAN's split-off energies were typically 5% under the measured ones (in Carrier and Wei, arXiv:cond-mat/0403409), while its gaps are usually too narrow, and its spin splittings have had only one test against measurement (Sakano et al., arXiv:1205.3005)."}, "notes": ["The bands, and so the gap, were made self-consistent with spin–orbit coupling, with no atom moved.", "Coordinates of k are in the reciprocal axes of the conventional cell.", "The remaining notes are on the crystal's structure and ground state.", "In a crystal of molecules, the gap in r²SCAN+rVV10 was typically 35 to 45% narrower than by G₀W₀ in our tests."], "values": {"r²SCAN_gap_without_the_coupling_eV": 2.9, "r²SCAN_gap_with_the_coupling_eV": 2.89, "valence_top_at": "near k = (0.48, −0.48, 0.02)", "conduction_bottom_at": "near k = (−0.42, 0.42, 0.33)", "valence_spin_splitting_meV": 2, "valence_spin_splitting_coefficient_α_eV_Å": "under 0.05", "conduction_spin_splitting_meV": 5}, "structure": {"cell": {"a": 7.179, "b": 7.216, "c": 15.743, "alpha": 91.79, "beta": 92.43, "gamma": 100.28}, "sites": [["C", "1a", 0, 0, 0], ["C", "1a", 0.0038, 0.3545, 0.1029], ["C", "1a", 0.0037, 0.9284, 0.6407], ["C", "1a", 0.0298, 0.9809, 0.4669], ["C", "1a", 0.1681, 0.9, 0.6011], ["C", "1a", 0.1776, 0.9261, 0.5135], ["C", "1a", 0.3307, 0.8497, 0.648], ["C", "1a", 0.3573, 0.8669, 0.7326], ["C", "1a", 0.3683, 0.3736, 0.5747], ["C", "1a", 0.3758, 0.9554, 0.2285], ["C", "1a", 0.3949, 0.9734, 0.1415], ["C", "1a", 0.3928, 0.4569, 0.4965], ["C", "1a", 0.4062, 0.794, 0.2684], ["C", "1a", 0.4467, 0.8274, 0.0941], ["C", "1a", 0.4569, 0.6484, 0.2202], ["C", "1a", 0.477, 0.6618, 0.1324], ["C", "1a", 0.4993, 0.4771, -0.0003], ["C", "1a", 0.523, 0.5012, 0.0841], ["C", "1a", 0.5255, 0.371, 0.6283], ["C", "1a", 0.5714, 0.5377, 0.4715], ["C", "1a", 0.7081, 0.4502, 0.605], ["C", "1a", 0.7276, 0.5335, 0.526], ["C", "1a", 0.8375, 0.3154, 0.2596], ["C", "1a", 0.842, 0.1578, 0.2074], ["C", "1a", 0.8548, 0.9822, 0.5949], ["C", "1a", 0.8786, 0.4441, 0.6579], ["C", "1a", 0.8803, 0.369, 0.7342], ["C", "1a", 0.8688, 1.0068, 0.508], ["C", "1a", 0.9184, 0.4915, 0.2325], ["C", "1a", 0.925, 0.174, 0.1283], ["C", "1a", 0.93, 0.0028, 0.0771], ["C", "1a", 1.0017, 0.5128, 0.1545], ["H", "1a", 0.0568, 0.1241, 0.9661], ["H", "1a", 0.066, 0.6512, 0.1349], ["H", "1a", 0.0699, 0.3732, 0.0424], ["H", "1a", 0.0402, 1.0049, 0.3996], ["H", "1a", 0.2609, 0.9181, 0.7748], ["H", "1a", 0.2281, 0.31, 0.5928], ["H", "1a", 0.3042, 0.9063, 0.4819], ["H", "1a", 0.3713, 0.1007, 0.1115], ["H", "1a", 0.3887, 0.7821, 0.3361], ["H", "1a", 0.4358, 0.8, 0.6097], ["H", "1a", 0.4662, 0.8446, 0.0268], ["H", "1a", 0.4456, 0.5743, 0.9581], ["H", "1a", 0.4784, 0.5206, 0.2507], ["H", "1a", 0.5042, 0.3047, 0.6889], ["H", "1a", 0.5751, 0.395, 0.1213], ["H", "1a", 0.5892, 0.6018, 0.4104], ["H", "1a", 0.7555, 0.309, 0.7669], ["H", "1a", 0.7279, 1.0029, 0.6258], ["H", "1a", 0.774, 0.3015, 0.3207], ["H", "1a", 0.7815, 0.0193, 0.2285], ["H", "1a", 0.8677, 0.5945, 0.5064], ["H", "1a", 0.8729, 0.8713, 0.1061], ["H", "1a", 1.0116, 0.503, 0.6304], ["H", "1a", 0.9893, 0.9046, 0.7079], ["I", "1a", 0.023, 0.7532, 0.9318], ["I", "1a", 0.1295, 0.3399, 0.8016], ["I", "1a", 0.5616, 0.2421, 0.9335], ["I", "1a", 0.5939, 0.8013, 0.7986], ["Cl", "1a", 0.1958, 0.4611, 0.4291], ["Cl", "1a", 0.318, 0.1404, 0.289], ["Cl", "1a", 0.678, 0.0634, 0.4492], ["Cl", "1a", 0.9175, 0.6895, 0.298]], "relaxed_in": "r²SCAN+rVV10", "starting_structure": "a measured one from the Crystallography Open Database"}, "ground_state": {"method": "r²SCAN+rVV10", "program": "dft", "energy_above_hull_meV_per_atom": 210, "magnetic_order": "none"}, "notes_on_the_results": {"notes": ["Without the coupling, neither edge is a threefold level that lies clear of the other bands, so no split-off energy is given.", "Spins at the valence edge: the band's two branches lie 1.8 meV apart. The edge lies 0.025 Å⁻¹ from the zone-boundary point k = (0.5, −0.5, 0), where time reversal makes them meet, and under 1 meV higher than the band there. Near that point they have no splitting that is linear in k, or one with a coefficient under 0.05 eV Å. The fit gives about 0.042, which is too small to be resolved here.", "Spins at the conduction edge: the band's two branches lie 5.1 meV apart. The edge lies 0.115 Å⁻¹ from the zone-boundary point k = (−0.5, 0.5, 0.5), where time reversal makes them meet, and 15 meV lower than the band there. That is more than the splitting, so the edge has been moved by something else, and no linear coefficient describes it. Close to that point the band's branches part by 2αk, with α of 0.06 eV Å roughly along [3 −3 −1], under 0.05 roughly along [1 1 0], and next to nothing at right angles to both, which doesn't count as the edge's.", "The remaining notes are on the crystal's structure and ground state.", "Its volume ends 8% smaller than in the measured structure from which it began. The calculation leaves out thermal and zero-point expansion."]}, "run_times": {"this_property": ["r²SCAN single point, 2 runs (64 atoms): 25 s (16 k-points) and 2.5 min (60 k-points) on 16 vCPUs (Intel Xeon).", "r²SCAN single point with band energies, 3 runs (64 atoms, 16 k-points): from 26 s (bands at 30 k-points) to 2.4 min (bands at 60 k-points) on 16 vCPUs, summing to 3.7 min.", "r²SCAN+SOC single point with band energies (64 atoms, 16 k-points, with a search for the band edges over many further k-points): 2.6 min on 16 vCPUs (AMD EPYC).", "Together these used 2.4 vCPU-hours."]}}